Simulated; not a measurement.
{"formula": "CaAg2Au4Sn", "space_group": "R-3m", "property": "Mössbauer parameters", "of": {"nucleus": "119Sn"}, "method": {"name": "r²SCAN", "program": "dft", "known_error": "In our tests its isomer shifts missed 27 measured ones by 0.12 mm/s on average, and its splittings were typically a quarter off, and too large for tin(II)."}, "notes": ["The parameters are for atoms at rest. Velocities are for the γ ray of 23.87 keV. The splitting has the sign of eQVzz, for the excited level's tabulated quadrupole moment Q of −132 mb (Stone, IAEA, INDC(NDS)-0833, 2021).", "The isomer shift is against CaSnO₃ or SnO₂, from the density at the nucleus by a straight line that is fitted to the measured shifts of 27 sites. How well it ranks similar crystals hasn't been tested.", "Spin–orbit coupling is left out, which can move the gradients at and beside Au and Sn. In our tests it moved some heavy elements' by next to nothing, and Bi's in Bi₂Se₃ by over half."], "values": {"sites": {"Sn": {"isomer_shift_mm_per_s": 2.3, "quadrupole_splitting_mm_per_s": 0.31, "Vzz_1e21_V_per_m2": -3.76, "asymmetry": 0, "Vzz_axis": "along c (towards a neighbouring Au)"}}}, "structure": {"cell": {"a": 4.836, "c": 23.284}, "sites": [["Ca", "3a", 0, 0, 0], ["Ag", "6c", 0, 0, 0.2564], ["Au", "6c", 0, 0, 0.1305], ["Au", "6c", 0, 0, 0.3796], ["Sn", "3b", 0, 0, 0.5]], "relaxed_in": "r²SCAN", "starting_structure": "a calculated one from the Alexandria database"}, "ground_state": {"method": "r²SCAN", "program": "dft", "energy_above_hull_meV_per_atom": 93, "magnetic_order": "none"}, "notes_on_the_results": {"notes": ["By Löwdin's projections, Sn's valence shell holds 1.71 s and 2.99 p electrons, of which the p orbital along the axis of Vzz holds 1.00 electrons, and the two across it 1.00 each on average. These counts move charge from anions to cations, so they compare only between sites with like neighbours, and to about 0.03 electron. In our tests an imbalance of under 0.2 electron followed the gradient poorly. In a few test crystals an s electron was worth about +3.6 mm/s of shift, and a p electron −0.4."]}, "run_times": {"this_property": ["r²SCAN single point with electric field gradients, 2 runs (8 atoms): 9 s (1,323 k-points) and 18 s (2,916 k-points) on 16 vCPUs (AMD EPYC).", "r²SCAN single point (8 atoms, 700 k-points): 27 s on 4 vCPUs (AMD EPYC).", "Together these used 9.0 vCPU-minutes."]}}